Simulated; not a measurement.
{"formula": "RuAl2", "space_group": "Fddd", "property": "point defect", "of": {"defect": "C on Al's site"}, "method": {"name": "HSE06 supercell at one k-point, with the atoms held where r²SCAN left them after a search in PBEsol, and corrected for its size", "program": "VASP 6.6.1, with our DFT code for the band gap and the permittivities, our DFT code for the step to the valence-band top, and pydefect 0.10.1 for the correction", "known_error": "Twenty donors' levels were 0.13 eV from measured ones on average, but the eight deeper than 0.1 eV were 0.3 off and the worst 1.2. Any check of this hybrid's levels against measurement, here or in the notes, used r²SCAN's step from the supercell's highest filled level to the valence-band top. None was repeated with the hybrid's own step, which is used here. That step is calculated in our DFT code, and is taken to be the same in VASP."}, "notes": ["Charges from +1 to −3 were calculated, in a supercell of 72 atoms whose images lie 9.9 Å apart. There, at one mean-value k-point, away from Γ, VASP relaxed 21 defect structures with PBEsol, and then, with r²SCAN, the best at each charge that the defect held. A relaxation stops, often at its first step in the second functional, once it is predicted to gain under 4 meV more in the first or 8 meV in the second, and that gain is counted. One that runs out of steps may have up to 50 meV left. The size correction (after Kumagai and Oba) uses a static permittivity of 31 to 59 by axis.", "Only the nearest neighbours are listed, so longer bonds may be left out.", "The remaining notes are on the crystal's structure and ground state.", "In an intermetallic compound, boride, carbide or silicide of a transition metal, the gap in r²SCAN can be too wide as well as too narrow."], "caution": "Some of these results are doubtful; see the notes after them.", "structure": {"origin_choice": 2, "cell": {"a": 4.707, "b": 7.979, "c": 8.783}, "sites": [["Ru", "8a", 0.125, 0.125, 0.125], ["Al", "16f", 0.125, 0.454, 0.125]], "relaxed_in": "r²SCAN", "starting_structure": "a calculated one from the Materials Project"}, "values": {"host_band_gap_eV": 0.59, "stable_charges": [0, -1, -2], "further_charges_may_be_stable": true, "transition_levels": [{"charges": "0/-1", "above_valence_band_eV": null, "below_conduction_band_eV": null}, {"charges": "-1/-2", "above_valence_band_eV": 0.29, "below_conduction_band_eV": 0.3}]}, "ground_state": {"method": "r²SCAN", "program": "our DFT code", "energy_above_hull_meV_per_atom": 0, "magnetic_order": "none"}, "notes_on_the_results": {"notes": ["VASP then ran HSE06 on five of the defect's structures and on the perfect cell, with the atoms held. Those are the states that were stable in r²SCAN or might become so, and the hybrid hasn't tested any other charge. The valence-band top is the perfect cell's highest level, moved by HSE06's own step from its k-point to the true top, and the gap of 0.6 eV is HSE06's by our DFT code. The step from the perfect cell's highest filled level to the valence-band top is 0.61 eV, by two HSE06 runs in our DFT code on r²SCAN's structures: the perfect supercell at its one k-point, and the crystal's own cell on a k-mesh. Having only one k-point shifts that level, usually downwards through the exact exchange, and counting the step from it cancels that error.", "As the Fermi level rises through the gap, the defect's charge goes from 0 to −1, then −2. (0/−1) isn't settled: at a charge of 0, not every starting structure settled in the search for a distortion that traps its hole. (−1/−2) lies 0.29 eV above the valence-band top and 0.30 eV below the conduction-band bottom. It isn't known whether the defect can turn positive.", "Counting from the valence-band top, the study from r²SCAN's energies, in the same gap, has (0/−1) not settled; (−1/−2) at 0.37 eV.", "At a charge of −1, it has 2 Ru at 1.97 to 2.03 Å and 4 Al at 2.09 to 2.73 Å, where Al had 5 Ru at 2.57 to 2.72 Å and 5 Al at 2.60 to 2.73 Å (of which 3 Ru are now 3.33 to 3.79 Å away and 2 Al are now 2.83 to 3.38 Å away), and lies 1.2 Å off the site. At a charge of −2, with one unpaired electron and 50% of the atoms' spin on one Ru and one C, it has 2 Ru at 2.00 to 2.09 Å and 4 Al at 2.06 to 2.73 Å, where Al had 5 Ru at 2.57 to 2.72 Å and 5 Al at 2.60 to 2.73 Å (of which 3 Ru are now 3.31 to 3.81 Å away and 2 Al are now 2.81 to 3.39 Å away), and lies 1.2 Å off the site.", "These further numbers aren't settled. By HSE06's own states, at +1, 0, −1, −2 and −3, (0/−1) lies 0.14 eV inside the valence band."]}, "run_times": {"this_property": ["Our DFT code, r²SCAN single point (6 atoms, 5×5×5 k-mesh): 5 s on 4 vCPUs (AMD EPYC).", "Our DFT code, HSE06 single point with band energies (6 atoms, 180 k-points, bands at 7 k-points): 73 s on 16 vCPUs (AMD EPYC).", "Our DFT code, r²SCAN single point with band energies (6 atoms, 256 k-points, bands at 4 k-points): 7 s on 4 vCPUs (AMD EPYC).", "Our DFT code, r²SCAN DFPT Γ-point phonons, permittivity and Born charges with their ground state (6 atoms, 256 k-points, further k-points of its own for the field's response): 17 s on 16 vCPUs (AMD EPYC).", "pydefect, finite-size charge corrections, 27 runs: 2 to 3 s each on 4 vCPUs (AMD EPYC), summing to 64 s.", "Our DFT code, HSE06 single point of the perfect supercell for the step to the valence-band top (72 atoms, 1 k-point): 27 s on 16 vCPUs (Intel Xeon).", "Our DFT code, HSE06 single point with band edges for the step to the valence-band top (6 atoms, 294 k-points): 19 s on 16 vCPUs (Intel Xeon).", "Its runs, timed or not, include those on the perfect crystal, and the semilocal search for the defect's structures."]}}